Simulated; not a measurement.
{"formula": "Mg3GeTe4", "space_group": "I-42m", "property": "second-order optical susceptibility", "method": {"name": "r²SCAN perturbation theory to third order, for the electrons at low frequency with the ions held, on the structure from r²SCAN+rVV10", "program": "The DFT code, with our own scripts for the figures over directions", "known_error": "In our tests on CdTe, ZnGeP₂, GaAs and ZnO, whose gaps in r²SCAN are under 1.5 eV, the largest entries were 1.2, 1.2, 1.35 and 3.2 times those measured with infrared light (ZnO's by Zu et al., arXiv:2304.14532), and a smaller entry was far rougher."}, "notes": ["The response has local fields but no excitons, and keeps r²SCAN's own gap, which is about 1.3 eV on its k-mesh, though a mesh can miss the band edges.", "d is half of χ⁽²⁾, in Voigt's notation with x, y and z along a, b and c. Symmetry, and Kleinman's at low frequency, gives the entries that aren't listed, and all change sign in the inverted crystal.", "A powder's d is Kurtz and Perry's root mean square over orientations, which ignores phase matching. The largest d is a size, without its sign.", "A direction in square brackets is a lattice vector's.", "The values leave out spin–orbit coupling.", "The remaining notes are on the crystal's structure and ground state.", "The gap in r²SCAN+rVV10 is typically 20 to 30% too narrow, by our tests."], "structure": {"cell": {"a": 6.502, "c": 13.019}, "sites": [["Mg", "2a", 0, 0, 0], ["Mg", "4d", 0, 0.5, 0.25], ["Ge", "2b", 0, 0, 0.5], ["Te", "8i", 0.2424, 0.2424, 0.1282]], "relaxed_in": "r²SCAN+rVV10", "starting_structure": "a calculated one from the Alexandria database"}, "values": {"powder_d_pm_per_V": 4.09, "largest_d_with_pump_and_harmonic_polarised_alike_pm_per_V": 5.59, "light_polarised_for_that_d": "along [221]", "d_pm_per_V": {"d14": 4.85}, "refractive_indices_for_light_polarised": {"across c": 2.577, "along c": 2.52}, "miller_ratio_pm_per_V": 0.024}, "ground_state": {"method": "r²SCAN+rVV10", "program": "dft", "energy_above_hull_meV_per_atom": 115, "magnetic_order": "none"}, "notes_on_the_results": {"notes": ["Miller's ratio is the powder's d over the cube of the mean linear susceptibility. The run bounds its own numerical error at 0.05 pm/V in an entry of d."]}, "run_times": {"this_property": ["r²SCAN DFPT Raman tensors and χ⁽²⁾ with their ground state (8 atoms, 4×4×4 k-mesh, 6×6×6 k-mesh for the density and further k-points of its own for the field's response): 5.2 min on 16 vCPUs (Intel Xeon)."]}}